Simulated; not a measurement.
{"formula": "La2NiO4", "space_group": "P4_2/ncm", "property": "electronic permittivity and Born charges", "method": {"name": "HSE06 perturbation theory, with the ions held, on the structure from r²SCAN+U (U = 2.4 eV on Ni), in its magnetic order and averaged over that order's domains", "program": "dft", "known_error": "In our tests of HSE06 on 15 magnetic insulators, beside four in which it gave no value or didn't finish, the electronic permittivity was typically 6% from the measured one, and no crystal's mean error was much over 10%, except in two compounds of Eu, whose values were 20 and 51% too high."}, "notes": ["The indices and the reflectance, at normal incidence, hold well below the gap and above the vibrations, and the polarisability is by Clausius and Mossotti's relation. A single permittivity is a mean over directions, and the single index and the reflectance follow from the mean electronic permittivity. The principal indices are listed lowest first, and the birefringence is their spread.", "Tensors have x along a and y in the plane of a and b, and a Born tensor is that of the atom at its site's listed position, with a row for each direction of the field. An element's sites are numbered in the structure's order.", "The structure's stability wasn't tested in HSE06.", "The remaining notes are on the crystal's structure and ground state.", "In our tests on oxides of divalent Mn or Ni, the gap in r²SCAN with a U was mostly too narrow, by up to 1.8 eV.", "r²SCAN+U can choose the wrong magnetic order, or give one to a crystal that really has none."], "values": {"electronic_permittivity": 4.59, "refractive_index": 2.14, "principal_refractive_indices": [2.118, 2.118, 2.191], "birefringence": 0.073, "reflectance_below_the_gap": 0.132, "electronic_polarisability_Å3_per_formula_unit": 12.4, "electronic_permittivity_tensor": [[4.48, 0, 0], [0, 4.48, 0], [0, 0, 4.8]], "born_charges_e": [{"site": "La", "mean": 4.16, "tensor": [[3.93, 0.15, 0.03], [0.15, 3.93, 0.03], [0.13, 0.13, 4.62]]}, {"site": "Ni", "mean": 1.82, "tensor": [[1.81, 0.01, 0], [0.01, 1.81, 0], [0.07, 0.07, 1.83]]}, {"site": "O1", "mean": -2.43, "tensor": [[-2.51, 0.08, 0], [0.08, -2.51, 0], [0, 0, -2.27]]}, {"site": "O2", "mean": -2.46, "tensor": [[-2.56, 0.15, 0], [0.15, -2.56, 0], [0, 0, -2.27]]}, {"site": "O3", "mean": -2.62, "tensor": [[-2.3, 0.05, 0.22], [0.05, -2.3, 0.22], [0.25, 0.25, -3.27]]}]}, "structure": {"origin_choice": 2, "cell": {"a": 5.549, "c": 12.436}, "sites": [["La", "8i", 0.0103, 0.0103, 0.1366], ["Ni", "4c", 0, 0, 0.5], ["O", "4a", 0.75, 0.25, 0], ["O", "4e", 0.25, 0.25, 0.4802], ["O", "8i", 0.0392, 0.0392, 0.6778]], "relaxed_in": "r²SCAN+U (U = 2.4 eV on Ni)", "starting_structure": "a measured one from the Crystallography Open Database"}, "ground_state": {"method": "r²SCAN+U", "program": "dft", "energy_above_hull_meV_per_atom": 10, "magnetic_order": "antiferromagnetic"}, "run_times": {"this_property": ["HSE06 single point (28 atoms, 18 k-points, spin-polarised): 11 min on 16 vCPUs (AMD EPYC).", "HSE06 DFPT permittivity and Born charges with their ground state (28 atoms, 18 k-points, spin-polarised): 62 min on 16 vCPUs (AMD EPYC).", "Together these used 19 vCPU-hours."]}}